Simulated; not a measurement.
{"formula": "RbPb2Br5", "space_group": "I4/mcm", "property": "relaxed structure and formation energy", "method": {"name": "r²SCAN+rVV10", "program": "dft", "known_error": "On compounds with a large volume per atom in our tests, it missed measured formation enthalpies by 0.06 eV per atom and volumes by 1.7% on average. Its competing phases and elements may have used any of our builds. Put on one zero, their energies agreed within 0.13 meV per atom in nine of ten, but about one magnetic run in fifty ended in another state."}, "notes": ["A learned potential took the relaxation's first steps, and DFT finished it. No distortion of lower symmetry was looked for, except any that an order of spins or orbitals brings, so the crystal may be unstable against one.", "The values with spin–orbit coupling rest on a further run, with no atom moved. All the others leave it out. In our tests on four compounds of Pb, formation energies lay 0.12 eV per atom below measured enthalpies on average without the coupling, and 0.03 below with it.", "The hull is built from a list of measured and predicted phases of these elements, in the same method. Most of those were relaxed by a learned potential and then loosely by DFT, which in a few left the potential's cell as it was.", "Without spin–orbit coupling, which lowers free atoms of Tl, Pb, Bi and Po, the cohesive energy is too high.", "A label such as Br1 counts that element's sites, in the structure's order.", "The formation energy is relative to bcc Rb, fcc Pb and solid Br₂.", "Our list of phases has no other structure of this formula, so none was compared.", "Without spin–orbit coupling, the gap in r²SCAN+rVV10 of a halide of Tl or Pb is typically about 10% too narrow.", "With spin–orbit coupling a gap in r²SCAN+rVV10 is usually too narrow, so it needn't be nearer the real one than the gap without."], "values": {"formation_energy_eV_per_atom": -1.324, "energy_above_hull_meV_per_atom": 0, "cohesive_energy_eV_per_atom": 3.13, "band_gap_eV": 3.35, "gap_is_direct": false, "least_direct_gap_eV": 3.48, "density_g_per_cm3": 5.88, "volume_Å3_per_atom": 31.73, "magnetic_order": "none", "formation_energy_with_spin_orbit_eV_per_atom": -1.253, "band_gap_with_spin_orbit_eV": 2.75, "least_direct_gap_with_spin_orbit_eV": 2.87, "dimensions_of_bonding": 3, "is_polar": false, "nearest_neighbours_Å": {"Pb–Br": 2.93, "Rb–Br": 3.57}, "neighbours": {"Rb": "10 Br (8 at 3.57 and 2 at 3.60 Å)", "Pb": "8 Br (2 at 2.93, 2 at 3.14 and 4 at 3.32 Å)", "Br1": "4 Pb at 3.14 Å and 2 Rb at 3.60 Å", "Br2": "3 Pb (1 at 2.93 and 2 at 3.32 Å) and 2 Rb at 3.57 Å"}, "shortest_distances_of_other_pairs_Å": {"Pb–Pb": 3.88}, "lowest_mixture_of_other_formulas": [{"formula": "RbPbBr3", "space_group": "Cmcm", "share_of_atoms": 0.625, "formation_energy_eV_per_atom": -1.45, "structure_is_from": "the Materials Project"}, {"formula": "PbBr2", "space_group": "Pnma", "share_of_atoms": 0.375, "formation_energy_eV_per_atom": -1.055, "structure_is_from": "the Materials Project"}], "energy_above_that_mixture_meV_per_atom": -22}, "measured": ["Measured at an unlisted temperature: a = 8.410 Å and c = 14.500 Å (Journal of the Chemical Society, page 119, 1937; COD 1010211). Cells that old were often given in kX units, and so may be 0.2% too short. The relaxed volume is 1.0% smaller. In the measured cell, the relaxed fractional coordinates put every atom within 0.11 Å of its measured place.", "The measured optical gap is 3.51 eV, at an unstated temperature, by optical absorption, on a powder, taken here to be of the form with space group I4/mcm (Pradhan et al., Chemical Science, 2022).", "Measured: optical gap 3.42 eV (polarized optical absorption edge).", "Measured: optical gap 3.47 eV (polarized optical absorption edge).", "Measured: optical gap 3.51 eV (tetragonal layered, powder, optical absorption spectroscopy).", "Measured: optical gap 3.36 eV (tetragonal (NH4)Pb2Br5 type, powder, 300 K, diffuse reflectance UV-Vis).", "Measured: volume 32.05 Å³/atom (diffraction)."], "structure": {"cell": {"a": 8.394, "c": 14.41}, "sites": [["Rb", "4a", 0, 0, 0.25], ["Pb", "8h", 0.1633, 0.6633, 0], ["Br", "4c", 0, 0, 0], ["Br", "16l", 0.1549, 0.6549, 0.3629]], "relaxed_in": "r²SCAN+rVV10", "before_relaxation": {"source": "a measured one from the Crystallography Open Database", "space_group": "I4/mcm", "cell": {"a": 8.41, "c": 14.5}, "sites": [["Rb", "4a", 0, 0, 0.25], ["Pb", "8h", 0.158, 0.658, 0], ["Br", "4c", 0, 0, 0], ["Br", "16l", 0.163, 0.663, 0.365]]}}, "notes_on_the_results": {"notes": ["Through its 8 Br, Pb shares faces with 5 Pb, and corners with 2 Pb. That count leaves out Rb.", "The relaxed crystal is itself among the listed phases, one from the Materials Project, and the Materials Project or the COD lists a sample in its space group.", "No moments survive from a start with parallel spins.", "The band gap is indirect, from a point near k = (0.56, 0, 0.03) to the zone-boundary point k = (0, 0, 1). The least direct gap lies at the zone-boundary point k = (0, 0, 1). Here k is in the reciprocal axes of the conventional cell."]}, "run_times": {"relaxation_and_ground_state": ["r²SCAN+rVV10 single point, 3 runs (16 atoms): from 8 s (16 k-points) to 13 s (75 k-points) on 4 vCPUs (AMD EPYC), summing to 33 s.", "r²SCAN+rVV10 relaxation (16 atoms, 16 k-points, 6 steps): 21 s on 4 vCPUs (AMD EPYC).", "r²SCAN+rVV10 single point with band energies, 3 runs (16 atoms, 16 k-points): from 7 s (bands at 26 k-points) to 11 s (bands at 31 k-points) on 16 vCPUs, summing to 27 s.", "r²SCAN+rVV10+SOC single point with band energies, 2 runs (16 atoms, 16 k-points): 11 s (bands at 10 k-points) and 27 s (with a search for the band edges over many further k-points) on 16 vCPUs.", "Together these used 21 vCPU-minutes."]}}